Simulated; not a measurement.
{"series": "Interstitial Cu at the 30° Shockley partial in diamond-cubic elements", "what_changes": "the host", "about": "These values are gathered from the members' own records, and the series may have further members that aren't given here. A pair of members is compared in the methods that have both. The methods disagree on it if two put it in opposite orders, each by more than any stated margin, and it's otherwise too close to tell if one is within that margin. Signs are counted likewise. A percentage is null where the mean size is within the margin. Agreement between methods doesn't show that they're right.", "quantities": [{"quantity": "the binding energy at the best place found, with the Fermi level at mid-gap unless a note says otherwise, in eV (positive for attraction)", "methods_and_checks": ["Plane-wave PAW DFT, on periodic arrays of dislocations 1 to 4 nm apart. r²SCAN relaxed the structures, and the other methods are single points. This kind of calculation missed its small check against measurements. In Si, r²SCAN binds neutral O 44% and neutral B 90% more strongly than measured, and neutral Au 53% more weakly, though measurements average over sites. A weaker check of sites, mostly against images of nitride alloys, passed with 9 of 10: in eight cases in GaN, AlN and diamond (four from one experiment) r²SCAN puts the solute on the observed side of the core, as its size alone would, and in GaN it picks the dislocation that gathers more Al, but not the one that gathers more Mg. Binding energies in other hosts, and the charge levels, are unchecked."], "members": [{"member": "Si", "note": "Its charge is +1 at the core and +1 in the perfect crystal.", "r²SCAN": 0.42, "HSE06": 0.32, "dielectric-dependent r²SCAN hybrid": 0.41}, {"member": "Ge", "note": "Its charge is −1 at the core and +1 in the perfect crystal. Its record lists doubts.", "r²SCAN": 0.57, "HSE06": 0.54, "dielectric-dependent r²SCAN hybrid": 0.55}], "agreement": {"margin": 0.03, "all methods": {"on_each_member's_sign": {"agree": 2, "disagree": 0}, "on_each_pair's_order": {"agree": 1, "disagree": 0}}, "HSE06 against r²SCAN": {"on_each_member's_sign": {"agree": 2, "disagree": 0}, "on_each_pair's_order": {"agree": 1, "disagree": 0}, "mean_difference": -0.065, "mean_absolute_difference_as_percent_of_the_mean_size": 13.1, "mean_absolute_difference_in_changes_between_members_as_percent_of_their_mean_size": 46.7}, "dielectric-dependent r²SCAN hybrid against r²SCAN": {"on_each_member's_sign": {"agree": 2, "disagree": 0}, "on_each_pair's_order": {"agree": 1, "disagree": 0}, "mean_difference": -0.015, "mean_absolute_difference_as_percent_of_the_mean_size": 3.0, "mean_absolute_difference_in_changes_between_members_as_percent_of_their_mean_size": 6.7}}}]}